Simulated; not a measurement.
{"property": "formation energy and charge levels of a defect in a 2D semiconductor or insulator", "host": "monolayer MoSSe (Janus 2H)", "formula": "MoSSe", "defect": "an adatom of Pt on the Se face", "symbol": "Pt_ad", "series": ["Adatoms on the Se face, in monolayer MoSSe, with what is put in changing", "Monolayers with Pt as an adatom, with the host changing"], "method": "Plane-wave PAW DFT in our DFT code, on a free-standing monolayer that repeats only in its plane, with no symmetry and no vibrations. r²SCAN+rVV10 made 97 rough relaxations in a cell of 48 sites at one k-point, from different sites, remade bonds, random moves and net spins, and from the lowest neutral shapes among 120 relaxations in a learned potential. The search had no starts from the learned potential PET-MAD. In 3,051 other cases its starts gave a neutral form over 0.1 eV (4% of a typical gap) below the other first starts' in 1.0%, and such a form of another defect in 2.4%. That test covered only neutral states. r²SCAN+rVV10 relaxed the lowest few at each charge in the main cell of 108 sites at Γ, and HSE06, which has no dispersion here, relaxed the lowest few of those, and each charge's shape at the next. r²SCAN+rVV10 also tried HSE06's lowest. rev-vdW-DF2 relaxed only r²SCAN+rVV10's lowest, or failing that HSE06's. Each of these three functionals has its own lattice, which is held. Forces were brought under 0.025 eV/Å. The charges from −2 to +2 were tried. The screened hybrid is a single point on HSE06's structure. It is r²SCAN with a share of exact exchange that follows the sheet's calculated screening, from 6% at short range to 100% at long range. Spin–orbit coupling is only in the values that name it, which are single points with any moment along the normal. Each listed charge's lowest state in the main cell was tested by our DFT code's search for lower electronic states. A charged cell is corrected to a lone defect by our own form of the dielectric-slab correction (after Komsa and others, Phys. Rev. X 4, 031044), with r²SCAN+rVV10's static polarisabilities and the far atoms' potentials.", "lab_check_and_known_error": "This kind missed its lab check for levels, sites and ionisation energies, and passed it for the type of doping. The levels were measured by tunnelling in Mo and W dichalcogenides on substrates, while these sheets are free, and are themselves uncertain by 0.1 to 0.35 eV. With spin–orbit shifts added, HSE06's one-electron levels missed 21 measured depths by 0.30 eV on average (14% of the gap, against a mark of 10%), mostly by being shallower, and ordered 87% of clearly different pairs rightly. Its charge transition levels missed 12 by 0.29 eV (15%), the screened hybrid's by 0.27 (14%), and both ordered only 55% rightly. HSE06 had the measured type of doping in 24 of 26 cases, and the site, shape or spin in 10 of 14, some of them measured on thicker crystals, and two hosts' ionisation energies missed by 3% on average. Before doubtful measurements were set aside those were 25 of 29, 10 of 15 and, for three hosts, 6%. No formation energy was checked against a measurement. In r²SCAN+rVV10, and mostly in Mo and W dichalcogenides, a cell about twice as large moved formation energies and levels by 0.02 eV on average (under 1% of the mean energy or gap), though a shallow carrier's can move by 0.2. In that functional VASP repeated 49 formation energies to 0.02 eV on average (0.7% of their mean size), and 99 levels to under 0.01 eV (0.3% of the gap). In 59 cases from across this kind, a search with three times the starts found an HSE06 state that was over 0.1 eV lower (4% of a typical gap) at 10 of 195 charges, by up to 0.85 eV, though at none in a Mo or W dichalcogenide.", "definitions": "A defect counts as named while its guests stay near their sites and no other atom leaves its own by most of a bond. Other defects of the same atoms, such as swaps, weren't searched in full. Charge transition levels are thermodynamic, between the lowest shapes and spins found at each charge, and include the weakly screened energy of charging a sheet in vacuum. Of the band gaps, only the screened hybrid's and G₀W₀'s have that energy too, so a level just beyond another method's edge (a negative depth) can be inside a free sheet's gap. The screened hybrid's depths can be a few tenths of an eV too large, as its gap is mostly wider than G₀W₀'s and lacks spin–orbit coupling. A substrate or a dielectric would narrow the gap, and make donors and acceptors shallower. A carrier spreads over the cell if its mean weight on the outer half of the atoms is over 60% of that on all. A charge that is only such a carrier isn't counted, and a method that doesn't hold a charge has no value for its levels. A defect that is positive at mid-gap acts as a donor, and one that is negative as an acceptor, while a neutral one may still be a deep trap. There two charges are given where a level lies within 0.1 eV, and a neutral defect's spread carrier counts as given up. The screening length is 2π times the in-plane polarisability. One-electron levels are Kohn–Sham eigenvalues above that method's valence band, aligned by the far atoms with no charge correction. They're among the ten bands on either side of the last filled one, less those that spread over the cell. Without spin or spin–orbit coupling each holds two electrons. HSE06's solid reservoirs have r²SCAN+rVV10's cells, which are scaled to its own minimum unless they hold layers, chains or molecules. In a limit that is rich in one of the host's elements, the monolayer sets the other's, and no further compound is considered. A method in which the monolayer is unstable against its elements has no such limits. Heights count from the bent sheet, and nearest atoms are in Å from the defect's middle, with z along the normal. Moments are Hirshfeld's. A small v is a vacancy.", "notes": ["HSE06 suits metals poorly, so its formation energies that rest on metallic Pt are less sure, though the levels don't rest on that. In HSE06, r²SCAN+rVV10 and rev-vdW-DF2 that metal has a cohesion of about 4.9, 6.1 and 5.9 eV an atom.", "In HSE06 the level to the charge +2 lies well inside the valence band, and isn't listed.", "In HSE06 the level to the charge -2 lies well inside the conduction band, and isn't listed.", "In the screened hybrid the charge +1 is stable over less than 0.15 eV, which is within the method's error."], "host_values": {"vacuum": "Energies count from the mean of the two faces' vacuum levels. In HSE06 that of the S face, at positive z, lies 0.78 eV above the Se face's.", "lattice_constants_Å": {"HSE06": [3.215], "r²SCAN+rVV10": [3.237], "rev-vdW-DF2": [3.236]}, "bonds_in_HSE06_Å": {"Mo–S": [2.4], "Mo–Se": [2.5]}, "band_gap_eV": {"HSE06": 2.1, "screened hybrid": 2.59, "r²SCAN+rVV10": 1.67, "rev-vdW-DF2": 1.61, "r²SCAN+rVV10 with spin–orbit coupling": 1.6, "G₀W₀ from r²SCAN, on HSE06's structure": 2.33}, "valence_band_from_the_vacuum_eV": {"HSE06": -6.07, "screened hybrid": -6.33, "r²SCAN+rVV10": -5.88, "rev-vdW-DF2": -5.86, "r²SCAN+rVV10 with spin–orbit coupling": -5.82}, "static_screening_length_in_r²SCAN+rVV10_Å": 46.3, "formation_energy_eV_per_formula_unit": {"HSE06": -2.58, "r²SCAN+rVV10": -2.38, "rev-vdW-DF2": -2.23}}, "formation_energy_when_neutral_eV": {"from fcc Pt": {"HSE06": 2.85, "r²SCAN+rVV10": 3.29, "rev-vdW-DF2": 3.11}}, "energy_released_as_the_free_neutral_atom_joins_the_sheet_eV": {"HSE06": 2.0, "r²SCAN+rVV10": 2.82, "rev-vdW-DF2": 2.79}, "charge_with_the_Fermi_level_at_mid_gap": {"HSE06": "0", "screened hybrid": "0", "r²SCAN+rVV10": "0", "rev-vdW-DF2": "0"}, "charges_stable_within_the_gap": {"HSE06": [0], "screened hybrid": [1, 0, -1]}, "charge_transition_levels": [{"transition": "(+1/0)", "from_the_vacuum_eV": {"HSE06": -6.25, "screened hybrid": -6.23, "r²SCAN+rVV10": -6.12, "rev-vdW-DF2": -6.17, "r²SCAN+rVV10 with spin–orbit coupling": -6.09}, "above_the_valence_band_eV": {"HSE06": -0.18, "screened hybrid": 0.1, "r²SCAN+rVV10": -0.24, "rev-vdW-DF2": -0.3, "r²SCAN+rVV10 with spin–orbit coupling": -0.27}, "below_the_conduction_band_eV": {"HSE06": 2.28, "screened hybrid": 2.49, "r²SCAN+rVV10": 1.91, "rev-vdW-DF2": 1.92, "r²SCAN+rVV10 with spin–orbit coupling": 1.87}}, {"transition": "(0/-1)", "from_the_vacuum_eV": {"HSE06": -3.89, "screened hybrid": -4.03, "r²SCAN+rVV10": -4.1, "rev-vdW-DF2": -4.21, "r²SCAN+rVV10 with spin–orbit coupling": -4.11}, "above_the_valence_band_eV": {"HSE06": 2.18, "screened hybrid": 2.3, "r²SCAN+rVV10": 1.78, "rev-vdW-DF2": 1.65, "r²SCAN+rVV10 with spin–orbit coupling": 1.7}, "below_the_conduction_band_eV": {"HSE06": -0.07, "screened hybrid": 0.29, "r²SCAN+rVV10": -0.11, "rev-vdW-DF2": -0.04, "r²SCAN+rVV10 with spin–orbit coupling": -0.11}}], "agreement_of_the_methods": "HSE06, r²SCAN+rVV10 and rev-vdW-DF2 agree on the sign of the formation energy from the elements, and span 0.44 eV, or 13% of the largest. HSE06, screened hybrid, r²SCAN+rVV10 and rev-vdW-DF2 agree on its charge at mid-gap. From the vacuum, the 4 functionals' (+1/0) levels span 0.13 eV, or 6% of HSE06's gap. From the vacuum, the 4 functionals' (0/-1) levels span 0.32 eV, or 15% of HSE06's gap.", "states": [{"charge": 1, "method": "HSE06", "net_spin_μB": 1, "structure": "One Pt lies 1.27 Å beyond the sheet's outer plane of atoms, in line with a site of Mo along the normal, with 3 Se at 2.40 Å and 1 Mo at 2.83 Å.", "largest_moments_μB": ["Pt 0.20", "Mo 0.08", "Mo 0.08", "Mo 0.08", "Mo 0.08", "Mo 0.08", "Mo 0.08"], "Bader_charges_e": ["Pt -0.08"], "one_electron_levels_in_the_gap_eV": {"HSE06": ["1.80: up, empty, 41% on Mo, 35% on Pt, 16% on Se, 8% on S", "0.31: down, empty, 48% on Mo, 19% on Se, 16% on Pt, 16% on S", "2.00: down, empty, 38% on Mo, 35% on Pt, 21% on Se, 7% on S"], "r²SCAN+rVV10 with spin–orbit coupling": ["0.05: empty", "1.31: empty", "1.39: empty"]}, "charge_correction_eV": 0.78, "nearest_atoms": ["Pt 0.00 0.00 -2.94", "Se 0.00 2.05 -1.70", "Se -1.77 -1.03 -1.71", "Se 1.77 -1.03 -1.71", "Mo 0.00 0.00 -0.11"]}, {"charge": 0, "method": "HSE06", "net_spin_μB": 0, "structure": "One Pt lies 1.27 Å beyond the sheet's outer plane of atoms, in line with a site of Mo along the normal, with 3 Se at 2.38 Å and 1 Mo at 2.83 Å.", "Bader_charges_e": ["Pt -0.16"], "one_electron_levels_in_the_gap_eV": {"HSE06": ["0.03: filled, 53% on Mo, 22% on S, 15% on Se, 10% on Pt", "2.04: empty, 38% on Mo, 35% on Pt, 19% on Se, 8% on S"], "r²SCAN+rVV10 with spin–orbit coupling": ["0.02 (×2): filled", "0.09 (×2): filled", "1.43 (×2): empty"]}, "nearest_atoms": ["Pt 0.00 0.00 -2.96", "Se 1.78 -1.03 -1.76", "Se 0.00 2.06 -1.76", "Se -1.78 -1.03 -1.76", "Mo 0.00 0.00 -0.13"]}, {"charge": -1, "method": "HSE06", "net_spin_μB": 1, "structure": "One Pt lies 1.40 Å beyond the sheet's outer plane of atoms, in line with a site of Mo along the normal, with 3 Se at 2.40 Å and 1 Mo at 3.00 Å.", "largest_moments_μB": ["Pt 0.42", "Mo 0.36"], "Bader_charges_e": ["Pt -0.35"], "one_electron_levels_in_the_gap_eV": {"HSE06": ["0.07: up, filled, 46% on Mo, 20% on Pt, 18% on S, 15% on Se", "0.26 (×2): up, filled, 38% on Mo, 34% on Pt, 18% on Se, 9% on S", "1.58: up, filled, 41% on Mo, 34% on Pt, 17% on Se, 8% on S", "0.31: down, filled, 43% on Mo, 23% on Pt, 22% on Se, 12% on S", "0.40 (×2): down, filled, 38% on Pt, 35% on Mo, 19% on Se, 8% on S"], "r²SCAN+rVV10 with spin–orbit coupling": ["0.07: filled", "0.11: filled", "0.29: filled", "0.41 (×2): filled", "0.47: filled", "1.23: filled"]}, "charge_correction_eV": 0.8, "nearest_atoms": ["Pt 0.00 0.00 -3.07", "Se 1.73 -1.00 -1.75", "Se 0.00 2.00 -1.75", "Se -1.73 -1.00 -1.75", "Mo 0.00 0.00 -0.08"], "next_states_found": [{"higher_by_eV": {"HSE06": 0.18}, "net_spin_μB": 1, "structure": "One Pt lies 1.74 Å beyond the sheet's outer plane of atoms, in a hollow, with 3 Se at 2.50 Å."}]}], "lowest_neutral_shapes_of_the_search": [{"method": "r²SCAN+rVV10, roughly, in the small cell", "above_the_lowest_eV": 0.0, "net_spin_μB": 0, "structure": "One Pt lies 1.22 Å beyond the sheet's outer plane of atoms, in line with a site of Mo along the normal, with 3 Se at 2.37 Å and 1 Mo at 2.82 Å."}, {"method": "r²SCAN+rVV10, roughly, in the small cell", "above_the_lowest_eV": 0.48, "net_spin_μB": 0, "structure": "One Pt lies 2.12 Å beyond the sheet's outer plane of atoms, in line with a site of Se along the normal, with 1 Se at 2.20 Å."}, {"method": "r²SCAN+rVV10, roughly, in the small cell", "above_the_lowest_eV": 0.52, "net_spin_μB": 0, "structure": "One Pt lies 1.62 Å beyond the sheet's outer plane of atoms, in a hollow, with 3 Se at 2.46 Å."}, {"method": "r²SCAN+rVV10, roughly, in the small cell", "above_the_lowest_eV": 1.01, "net_spin_μB": 2, "structure": "One Pt lies 1.90 Å beyond the sheet's outer plane of atoms, bridging two atoms, with 2 Se at 2.46 Å."}], "run_times": ["r²SCAN+rVV10 single point in our DFT code (48 atoms): 18 s on 4 vCPUs (AMD EPYC).", "r²SCAN+rVV10 rough relaxations of the search, up to eight in turn, in our DFT code, 18 runs (49 atoms): 78 to 1,782 s each on 4 vCPUs (AMD EPYC 9755).", "relaxations with a learned potential, and not DFT (49 atoms): 8 s on one shared H100.", "r²SCAN+rVV10 single point in our DFT code, 7 runs (108 to 109 atoms): 34 to 181 s each on 16 vCPUs (AMD EPYC, AMD EPYC 9755, Intel Xeon 6975P-C).", "r²SCAN+rVV10 relaxation in our DFT code, 11 runs (109 atoms): 95 to 720 s each on 16 vCPUs (AMD EPYC 9755, Intel Xeon 6975P-C, Intel Xeon Platinum 8488C).", "HSE06 single point in our DFT code (108 atoms): 18 s on one H200.", "HSE06 relaxation in our DFT code, 12 runs (109 atoms): 14 to 35 s each on one H100.", "HSE06 search for a lower electronic state in our DFT code, 5 runs (109 atoms): 38 to 135 s each on one H100.", "r²SCAN+rVV10 search for a lower electronic state in our DFT code, 5 runs (109 atoms): 552 to 909 s each on 16 vCPUs (AMD EPYC 9755).", "screened hybrid single point in our DFT code (108 atoms): 28 s on one H200.", "screened hybrid single point with a search for a lower electronic state in our DFT code, 5 runs (109 atoms): 56 to 162 s each on one H100.", "rev-vdW-DF2 single point in our DFT code (108 atoms): 30 s on 16 vCPUs (AMD EPYC).", "rev-vdW-DF2 relaxation with a search for a lower electronic state in our DFT code, 5 runs (109 atoms): 115 to 361 s each on 16 vCPUs (AMD EPYC 9755).", "r²SCAN+rVV10 spin–orbit single point in our DFT code (108 atoms): 14 s on one H200.", "r²SCAN+rVV10 spin–orbit single point with a search for a lower electronic state in our DFT code, 5 runs (109 atoms): 22 to 51 s each on one H100."]}